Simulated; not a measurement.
{"formula": "MoSeS", "space_group": "R3m", "property": "point defect", "of": {"defect": "S on Mo's site"}, "method": {"name": "HSE06 supercell at one k-point, with the atoms held where r²SCAN+rVV10 left them after a search in PBEsol, and corrected for its size", "program": "VASP 6.6.1, with our DFT code for the band gap and the permittivities, our DFT code for the step to the valence-band top, and pydefect 0.10.1 for the correction", "known_error": "This sort of defect wasn't checked systematically, but donors' levels deeper than 0.1 eV were 0.3 eV from measured ones on average, and anion vacancies' 0.5 eV. Any check of this hybrid's levels against measurement, here or in the notes, used r²SCAN's step from the supercell's highest filled level to the valence-band top. None was repeated with the hybrid's own step, which is used here. That step is calculated in our DFT code, and is taken to be the same in VASP."}, "notes": ["Charges from +2 to −4 were calculated, in a supercell of 48 atoms whose images lie 9.8 Å apart. There, at one mean-value k-point, away from Γ, VASP relaxed 27 defect structures with PBEsol, and then, with r²SCAN+rVV10, the best at each charge that the defect held. A relaxation stops, often at its first step in the second functional, once it is predicted to gain under 4 meV more in the first or 8 meV in the second, and that gain is counted. One that runs out of steps may have up to 50 meV left. The size correction (after Kumagai and Oba) uses a static permittivity of 6.6 to 16.0 by axis.", "Only the nearest neighbours are listed, so longer bonds may be left out."], "caution": "Some of these results are doubtful; see the notes after them.", "values": {"host_band_gap_eV": 1.37, "stable_charges": [0, -1, -2], "transition_levels": [{"charges": "0/-1", "above_valence_band_eV": 0.6, "below_conduction_band_eV": 0.77}, {"charges": "-1/-2", "above_valence_band_eV": 1.19, "below_conduction_band_eV": 0.17}]}, "structure": {"cell": {"a": 3.24, "c": 19.014}, "sites": [["Mo", "3a", 0, 0, 0], ["Se", "3a", 0, 0, 0.4223], ["S", "3a", 0, 0, 0.2534]], "relaxed_in": "r²SCAN+rVV10", "starting_structure": "a calculated one from the Open Quantum Materials Database"}, "ground_state": {"method": "r²SCAN+rVV10", "program": "our DFT code", "energy_above_hull_meV_per_atom": 7, "magnetic_order": "none"}, "notes_on_the_results": {"notes": ["VASP then ran HSE06 on five of the defect's structures and on the perfect cell, with the atoms held. Those are the states that were stable in r²SCAN or might become so, and the hybrid hasn't tested any other charge. The valence-band top is the perfect cell's highest level, moved by HSE06's own step from its k-point to the true top, and the gap of 1.4 eV is HSE06's by our DFT code. The step from the perfect cell's highest filled level to the valence-band top is 0.53 eV, by two HSE06 runs in our DFT code on r²SCAN+rVV10's structures: the perfect supercell at its one k-point, and the crystal's own cell on a k-mesh. Having only one k-point shifts that level, usually downwards through the exact exchange, and counting the step from it cancels that error.", "As the Fermi level rises through the gap, the defect's charge goes from 0 to −1, then −2. (0/−1) lies 0.60 eV above the valence-band top and 0.77 eV below the conduction-band bottom. (−1/−2) lies 1.19 eV above the valence-band top and 0.17 eV below the conduction-band bottom. No positive state was found to be stable in the gap (though the crossing (+1/0) lies only 0.11 eV inside the valence band).", "Counting from the valence-band top, the study from r²SCAN+rVV10's energies, in the same gap, has (0/−1) at 0.63 eV; (−1/−2) at 1.13 eV.", "At a charge of 0, it has 2 S at 2.33 Å, 2 Se at 2.43 Å and 2 Mo at 2.61 Å, where Mo had 3 S at 2.41 Å and 3 Se at 2.52 Å (of which 1 Se is now 3.30 Å away and 1 S is now 3.16 Å away), and lies 0.8 Å off the site. At a charge of −1, with one unpaired electron and 58% of the atoms' spin on two Mo, it has 2 S at 2.33 Å, 2 Se at 2.45 Å and 2 Mo at 2.62 Å, where Mo had 3 S at 2.41 Å and 3 Se at 2.52 Å (of which 1 Se is now 3.28 Å away and 1 S is now 3.15 Å away), and lies 0.8 Å off the site. At a charge of −2, it has 2 S at 2.30 Å, 2 Se at 2.48 Å and 2 Mo at 2.63 Å, where Mo had 3 S at 2.41 Å and 3 Se at 2.52 Å (of which 1 Se is now 3.31 Å away and 1 S is now 3.09 Å away), and lies 0.8 Å off the site.", "That near the conduction-band bottom, and at so high a charge, (−1/−2) may not lie in the gap at all, given the error of the correction for the cell's size. Not every starting structure settled in the search for a distortion that traps a hole at a charge of −2, so a lower state at a charge of −1 may have been missed.", "The remaining notes are on the crystal's structure and ground state.", "At its size, the gap in r²SCAN+rVV10 is typically 20 to 40% too narrow, by our tests, and can be under half the real one."]}, "run_times": {"this_property": ["Our DFT code, r²SCAN single point, 2 runs (3 atoms): 4 s (196 k-points) and 4 s (722 k-points) on 4 vCPUs (AMD EPYC).", "Our DFT code, r²SCAN single point with band energies, 3 runs (3 atoms): from 3 s (196 k-points, bands at 37 k-points) to 7 s (432 k-points, bands at 4 k-points) on 4 vCPUs (AMD EPYC), summing to 15 s.", "Our DFT code, HSE06 single point with band energies (3 atoms, 432 k-points, bands at 3 k-points): 31 s on 16 vCPUs (AMD EPYC).", "Our DFT code, r²SCAN DFPT Γ-point phonons, permittivity and Born charges with their ground state (3 atoms, 338 k-points, further k-points of its own for the field's response): 37 s on 4 vCPUs (AMD EPYC).", "pydefect, finite-size charge corrections, 31 runs: 2 to 4 s each on 4 vCPUs, summing to 81 s.", "Our DFT code, HSE06 single point of the perfect supercell for the step to the valence-band top (48 atoms, 1 k-point): 29 s on 16 vCPUs (Intel Xeon).", "Our DFT code, HSE06 single point with band edges for the step to the valence-band top (3 atoms, 324 k-points): 22 s on 16 vCPUs (Intel Xeon).", "Its runs, timed or not, include those on the perfect crystal, and the semilocal search for the defect's structures."]}}